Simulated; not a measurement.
{"formula": "CsCeCo2Cl8", "space_group": "R-3", "property": "effective masses", "method": {"name": "r²SCAN+U+rVV10 without spin–orbit coupling or phonons, as the bare bands' conductivity masses, averaged over each edge's carriers at 300 K", "program": "The DFT code and BoltzTraP2 26.3.1"}, "notes": ["A carrier's mass is the harmonic mean over directions.", "The distance to the next band is the least at one k-point, among the states within 0.1 eV of the edge.", "A density-of-states mass is that of one band with both spins which would hold as many carriers.", "The moments are held in their order, which a real crystal may have lost at 300 K. Another order, even of nearly the same energy, can halve or double a heavy mass.", "Values are capped at 50 mₑ. A heavier mass is only rough, and the interpolation's noise can make it far too light.", "These masses can depend strongly on the U, and with the same U two codes differed by a quarter in one of our tests. Real carriers in such a crystal may hop as small polarons, which are left out.", "Coordinates of k are in the reciprocal axes of the conventional cell.", "The remaining notes are on the crystal's structure and ground state.", "r²SCAN leaves the 4f electron of trivalent Ce at the Fermi level, which can make an insulator a metal. A partly filled 4f shell has several states in r²SCAN, and a calculation can end in one that is up to 0.1 eV per atom above the lowest.", "Beside the open 4f shell of trivalent Ce, Eu or Yb, the gap in r²SCAN+U+rVV10 usually opens at the 4f levels, and was 4 to 8 times too narrow in our tests on five oxides.", "r²SCAN+U+rVV10 can choose the wrong magnetic order, or give one to a crystal that really has none."], "caution": "Some of these results are doubtful; see the notes after them.", "structure": {"cell": {"a": 6.476, "c": 27.827}, "sites": [["Cs", "3a", 0, 0, 0], ["Ce", "3b", 0, 0, 0.5], ["Co", "6c", 0, 0, 0.2536], ["Cl", "6c", 0, 0, 0.3327], ["Cl", "18f", 0.0201, 0.3413, 0.776]], "relaxed_in": "r²SCAN+U+rVV10 (U = 2.3 eV on Co)", "starting_structure": "a calculated one from the Alexandria database"}, "values": {"electron_mass_mₑ": "over 50", "electron_masses_by_direction_mₑ": {"in the ab plane": "over 50", "along c": "over 50"}, "electron_density_of_states_mass_mₑ": 28, "effective_density_of_conduction_states_at_300_K_per_cm3": 3.7e+21, "conduction_bottom_at": "zone-boundary point k = (0.5, 0, 0.5)", "distance_to_the_next_conduction_band_of_its_spin_eV": 0.0, "distance_to_the_conduction_bottom_of_the_other_spin_eV": 0.44, "hole_mass_mₑ": "over 50", "hole_masses_by_direction_mₑ": {"in the ab plane": "over 50", "along c": "over 50"}, "hole_density_of_states_mass_mₑ": 23, "effective_density_of_valence_states_at_300_K_per_cm3": 2.8e+21, "valence_top_at": "zone-boundary point k = (0, 0, 1.5)", "distance_to_the_next_valence_band_of_its_spin_eV": 1.56, "distance_to_the_valence_top_of_the_other_spin_eV": 1.44}, "ground_state": {"method": "r²SCAN+U+rVV10", "program": "dft", "energy_above_hull_meV_per_atom": 77, "magnetic_order": "ferromagnetic", "kind_of_order_is_decided_in_this_method": false}, "notes_on_the_results": {"notes": ["Electrons, whose edge lies at the zone-boundary point k = (0.5, 0, 0.5): 130 mₑ in the ab plane and 1900 along c, with a harmonic mean of 190. Their density-of-states mass, that of one band with both spins which would hold as many carriers as all their valleys do, is 28.1 mₑ. At the edge's own wavevector, the next band of its spin lies 0.02 eV higher. Among the states within 0.1 eV of the edge, that vertical distance falls to zero. The other spin's edge lies about 0.44 eV higher.", "The valence band comes within 0.02 eV of its top at the zone-boundary point k = (0.5, 0, 0.5) too.", "Holes, whose edge lies at the zone-boundary point k = (0, 0, 1.5): 28000 mₑ in the ab plane and over 100000 along c, with a harmonic mean of 38000. Their band comes within 0.02 eV of that edge at the zone-boundary point k = (0.5, 0, 0.5), where the gap counts as direct. Their density-of-states mass, that of one band with both spins which would hold as many carriers as all their valleys do, is 23.3 mₑ. At the edge's own wavevector, the next band of its spin lies 1.63 eV lower. Among the states within 0.1 eV of the edge, that vertical distance falls to about 1.56 eV. The other spin's edge lies about 1.44 eV lower.", "HSE06 puts the conduction bottom at zone-boundary point k = (0, 0.5, 1), so the electrons' masses may differ from these.", "HSE06 puts the valence top near k = (0.2, 0.4, 1), so the holes' masses may differ from these.", "The gap of these bands, 1.21 eV, is well under HSE06's, 4.21, but HSE06 can overstate the gaps of such compounds, so either may be the nearer.", "The conduction band may be cerium's 4f, which r²SCAN misplaces.", "The remaining notes are on the crystal's structure and ground state.", "The crystal's relaxation moved far from the starting structure.", "The magnetic order is undecided, since the lowest states are too close to rank with confidence."], "on_the_method": {"known_error": "We have no test on magnets or on bands as narrow as its electrons' and holes', whose masses depend strongly on the functional and the U, and whose real carriers often hop as small polarons."}}, "run_times": {"this_property": ["r²SCAN+U+rVV10 single point with band energies, 4 runs (12 atoms, 256 k-points, spin-polarised): from 1.8 min (bands at 35 k-points) to 4.1 min (bands at 320 k-points) on 16 vCPUs (Intel Xeon), summing to 11 min.", "BoltzTraP2, band interpolation and Boltzmann transport (12 atoms, 5 bands, 35 irreducible k-points): 4 s on 4 vCPUs (AMD EPYC).", "Together these used 2.9 vCPU-hours."]}}